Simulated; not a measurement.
{"formula": "C10H12BrNO3S", "space_group": "P2_1", "property": "orbital make-up of the electronic states", "method": {"name": "r²SCAN+rVV10, with Löwdin's projections of the states", "program": "our DFT code", "known_error": "In our tests on 61 crystals, our DFT code and VASP agreed within 0.05 eV on a centre and 1 point on a share nine times in ten, but another choice of orbitals often changes a share by 10 to 60% of itself, and typically moves a centre by 0.1 eV, or by 0.3 for an early metal's d and 0.7 for a metal's p."}, "notes": ["Our DFT code projects the states on free atoms' orbitals, made orthogonal by Löwdin's method, and our own script averages over energy, so counts and shares are approximate.", "A shell's centre is the mean energy of the middle 80% of its filled states, over all its element's atoms, and its marks are the means around their 10% and 90% points. Its count includes its share of the bonds, so a formally empty shell has one too.", "Energies are from the valence-band top, and states are counted down to −12 eV. A shell may have gaps between its marks, so its centre is a mean and needn't be a level. Weight in a distant band can pull a mark far out, and the centre too.", "The shares of the highest filled and the lowest empty state are means over any states that are degenerate with them. Those within 0.3 eV can differ, since a flatter band nearby can outweigh that state.", "The rest of the states lies in shells that aren't named, such as most elements' outer s, or in no orbital, as between the atoms.", "These states are calculated without spin–orbit coupling, which would split Br 4p.", "The remaining notes are on the crystal's structure and ground state.", "In a crystal of molecules, the gap in r²SCAN+rVV10 was typically 35 to 45% narrower than by G₀W₀ in our tests."], "caution": "Some of these results are doubtful; see the notes after them.", "structure": {"cell": {"a": 6.144, "b": 8.1, "c": 11.365, "beta": 94.37}, "sites": [["C", "2a", 0.0233, 0, 0.0285], ["C", "2a", 0.0319, 0.2207, 0.3025], ["C", "2a", 0.081, 0.3423, 0.4026], ["C", "2a", 0.1225, 0.0113, 0.9228], ["C", "2a", 0.1308, 0.9182, 0.1241], ["C", "2a", 0.3285, 0.9421, 0.9158], ["C", "2a", 0.3378, 0.8513, 0.1163], ["C", "2a", 0.3354, 0.053, 0.3852], ["C", "2a", 0.3702, 0.1802, 0.4827], ["C", "2a", 0.4376, 0.8628, 0.0113], ["H", "2a", -0.0169, 0.3112, 0.4763], ["H", "2a", 0.0397, 0.0714, 0.8468], ["H", "2a", 0.043, 0.4677, 0.3729], ["H", "2a", 0.143, 0.7174, 0.7211], ["H", "2a", 0.1376, 0.5522, 0.9641], ["H", "2a", 0.1175, 0.2575, 0.2252], ["H", "2a", 0.2766, 0.1466, 0.5576], ["H", "2a", 0.3783, 0.9311, 0.4196], ["H", "2a", 0.4205, 0.7896, 0.1913], ["H", "2a", 0.4388, 0.0816, 0.3133], ["H", "2a", 0.4019, 0.3101, 0.9958], ["H", "2a", 0.4566, 0.6851, 0.4876], ["O", "2a", 0.0943, 0.7525, 0.3165], ["O", "2a", 0.2202, 0.4249, 0.7628], ["O", "2a", 0.3067, 0.3409, 0.4423], ["N", "2a", 0.103, 0.0557, 0.3429], ["S", "2a", 0.0111, 0.9014, 0.2601], ["Br", "2a", 0.466, 0.9502, 0.772]], "relaxed_in": "r²SCAN+rVV10", "starting_structure": "a measured one from the Crystallography Open Database"}, "values": {"filled_shells": {"C 2p": {"electrons_per_atom": 2.9, "centre_eV": -4.96, "lower_mark_eV": -9.3, "upper_mark_eV": -1.4}, "H 1s": {"electrons_per_atom": 0.7, "centre_eV": -5.4, "lower_mark_eV": -10.0, "upper_mark_eV": -2.1}, "O 2p": {"electrons_per_atom": 4.7, "centre_eV": -3.48, "lower_mark_eV": -7.2, "upper_mark_eV": -1.1}, "N 2p": {"electrons_per_atom": 3.5, "centre_eV": -4.22, "lower_mark_eV": -10.0, "upper_mark_eV": -0.4}, "S 3p": {"electrons_per_atom": 1.5, "centre_eV": -7.17, "lower_mark_eV": -10.5, "upper_mark_eV": -4.1}, "Br 4p": {"electrons_per_atom": 5.0, "centre_eV": -2.3, "lower_mark_eV": -5.4, "upper_mark_eV": -0.8}}, "shares_within_0.3_eV_of_the_valence_band_top_percent": {"O 2p": 37, "C 2p": 21, "N 2p": 19, "H 1s": 12, "Br 4p": 6, "S 3p": 1, "the rest": 4}, "shares_within_0.3_eV_of_the_conduction_band_bottom_percent": {"C 2p": 81, "S 3p": 3, "N 2p": 3, "Br 4p": 3, "O 2p": 2, "H 1s": 1, "the rest": 7}, "shares_of_the_highest_filled_state_percent": {"O 2p": 27, "C 2p": 25, "N 2p": 24, "H 1s": 11, "Br 4p": 8, "S 3p": 1, "the rest": 4}, "shares_of_the_lowest_empty_state_percent": {"C 2p": 80, "Br 4p": 4, "S 3p": 3, "O 2p": 3, "N 2p": 2, "H 1s": 1, "the rest": 7}}, "ground_state": {"method": "r²SCAN+rVV10", "program": "our DFT code", "energy_above_hull_meV_per_atom": 282, "magnetic_order": "none"}, "notes_on_the_results": {"notes": ["What a shell has below the lowest energy that is counted, as in the 2s bands of N, O and F, is left out, so its count can be short. That limit may run through a band here, so the marks and centres of S 3p may depend on it.", "The remaining notes are on the crystal's structure and ground state.", "Its volume ends 7% smaller than in the measured structure from which it began. The calculation leaves out thermal and zero-point expansion."]}, "run_times": {"this_property": ["Our DFT code, r²SCAN+rVV10 single point with density of states (56 atoms, 36 k-points, 315-point k-mesh for the density of states): 3.0 min on 16 vCPUs (AMD EPYC)."]}}